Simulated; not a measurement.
{"formula": "Mn3Si4", "space_group": "I4/mmm", "property": "plasma frequency and Fermi velocity", "method": {"name": "r²SCAN", "program": "The DFT code and BoltzTraP2 26.3.1", "known_error": "In our tests on 28 metals, its plasma frequencies missed the measured ones by 13% in the median and were mostly too high, most of all in the magnets Fe and FeSn, at 1.7 and 2.6 times the measured."}, "notes": ["BoltzTraP2 interpolated the bands from 641 irreducible k-points. The sums over the Fermi surface are at 300 K, without spin–orbit coupling. The plasma frequency is Drude's, unscreened. All electrons are taken to have one mean free path λ, which isn't calculated. Correlations that make electrons heavier are left out.", "These are the figures of the magnetic order that is given, and can change much with that order.", "The remaining notes are on the crystal's structure and ground state.", "r²SCAN can give a metal moments that are too large, or that the real one lacks, and can choose the wrong order."], "caution": "The crystal's structure or ground state is in some doubt; see the notes after the results.", "values": {"plasma_frequency_eV": 2.87, "rms_fermi_velocity_1e5_m_per_s": 2.81, "resistivity_times_mean_free_path_1e-16_ohm_m2": 19.4, "lowest_plasma_frequency_eV": 1.26, "highest_plasma_frequency_eV": 3.4, "resistivity_times_mean_free_path_along_best_axis_1e-16_ohm_m2": 14.1, "resistivity_times_mean_free_path_along_worst_axis_1e-16_ohm_m2": 78.3, "spin_polarisation_of_current_percent": -41}, "structure": {"cell": {"a": 2.875, "c": 18.379}, "sites": [["Mn", "2a", 0, 0, 0], ["Mn", "4e", 0, 0, 0.1504], ["Si", "4e", 0, 0, 0.2894], ["Si", "4e", 0, 0, 0.4277]], "relaxed_in": "r²SCAN", "starting_structure": "a calculated one from the Alexandria database"}, "ground_state": {"method": "r²SCAN", "program": "dft", "energy_above_hull_meV_per_atom": 92, "magnetic_order": "ferromagnetic", "kind_of_order_is_decided_in_this_method": false}, "notes_on_the_results": {"notes": ["The plasma frequency is 3.40 eV in the ab plane and 1.26 along c, with a root mean square of 2.87.", "The resistivity times λ is 14.1 × 10⁻¹⁶ Ω m² in the ab plane and 78.3 along c, with a harmonic mean of 19.4.", "The mean plasma frequency is 1.56 eV for the majority spin and 2.41 eV for the minority spin, which add in squares. In these sums the two spins have 0.03 and 0.40 states per eV and atom, with root-mean-square velocities of 5.86 and 2.45 × 10⁵ m/s. With one relaxation time, the current's spin polarisation is 41%, in favour of the minority spin.", "The remaining notes are on the crystal's structure and ground state.", "The magnetic order is undecided, since the lowest states are too close to rank with confidence."]}, "run_times": {"this_property": ["r²SCAN single point with band energies, 5 runs (7 atoms, 1,600 k-points, spin-polarised): from 27 s (bands at 106 k-points) to 43 s (bands at 641 k-points) on 16 vCPUs (AMD EPYC), summing to 2.7 min.", "BoltzTraP2, band interpolation and Boltzmann transport, 3 runs (7 atoms, 10 bands): from 4 s (106 irreducible k-points) to 8 s (641 irreducible k-points) on 4 vCPUs (AMD EPYC), summing to 18 s.", "Together these used 45 vCPU-minutes."]}}